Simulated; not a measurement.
{"formula": "YCuMgTe3", "space_group": "P2_1/m", "property": "orbital make-up of the electronic states", "method": {"name": "r²SCAN+rVV10, with Löwdin's projections of the states", "program": "our DFT code", "known_error": "In our tests on 61 crystals, our DFT code and VASP agreed within 0.05 eV on a centre and 1 point on a share nine times in ten, but another choice of orbitals often changes a share by 10 to 60% of itself, and typically moves a centre by 0.1 eV, or by 0.3 for an early metal's d and 0.7 for a metal's p."}, "notes": ["Our DFT code projects the states on free atoms' orbitals, made orthogonal by Löwdin's method, and our own script averages over energy, so counts and shares are approximate.", "A shell's centre is the mean energy of the middle 80% of its filled states, over all its element's atoms, and its marks are the means around their 10% and 90% points. Its count includes its share of the bonds, so a formally empty shell has one too.", "Energies are from the valence-band top, and states are counted down to −12 eV, or −17 for Y 4d, Te 5s and Te 5p. A shell may have gaps between its marks, so its centre is a mean and needn't be a level. Weight in a distant band can pull a mark far out, and the centre too.", "The shares of the highest filled and the lowest empty state are means over any states that are degenerate with them. Those within 0.3 eV can differ, since a flatter band nearby can outweigh that state.", "The rest of the states lies in shells that aren't named, such as most elements' outer s, or in no orbital, as between the atoms. Most metals' empty p shells aren't projected on, so their neighbours' counts and shares take in part of that weight.", "The d shell of Y is wide enough to take in part of the neighbours' states, so its weight in the filled states can be too high.", "These states are calculated without spin–orbit coupling, which would split Te 5p.", "The remaining notes are on the crystal's structure and ground state.", "r²SCAN+rVV10 puts Cu's and Ag's filled d levels too high, so such a compound's gap is typically 0.6 to 1.1 eV too narrow, and can close."], "values": {"filled_shells": {"Y 4d": {"electrons_per_atom": 1.9, "centre_eV": null, "lower_mark_eV": null, "upper_mark_eV": -1.1}, "Cu 3d": {"electrons_per_atom": 9.8, "centre_eV": -2.77, "lower_mark_eV": -4.0, "upper_mark_eV": -1.5}, "Te 5s": {"electrons_per_atom": 1.8, "centre_eV": -11.28, "lower_mark_eV": -12.0, "upper_mark_eV": -8.8}, "Te 5p": {"electrons_per_atom": 4.9, "centre_eV": -2.81, "lower_mark_eV": -4.9, "upper_mark_eV": -1.0}}, "shares_within_0.3_eV_of_the_valence_band_top_percent": {"Te 5p": 69, "Cu 3d": 22, "Y 4d": 7, "the rest": 2}, "shares_within_0.3_eV_of_the_conduction_band_bottom_percent": {"Y 4d": 63, "Te 5p": 13, "Cu 3d": 2, "Te 5s": 2, "the rest": 19}, "shares_of_the_highest_filled_state_percent": {"Te 5p": 75, "Cu 3d": 19, "Y 4d": 5, "the rest": 2}, "shares_of_the_lowest_empty_state_percent": {"Y 4d": 65, "Te 5p": 9, "Te 5s": 2, "Cu 3d": 2, "the rest": 21}}, "structure": {"cell": {"a": 8.207, "b": 4.079, "c": 9.642, "beta": 100.1}, "sites": [["Y", "2e", 0.1862, 0.25, 0.2743], ["Cu", "2e", 0.063, 0.25, 0.5702], ["Mg", "2e", 0.6619, 0.25, 0.1592], ["Te", "2e", 0.0822, 0.25, 0.8454], ["Te", "2e", 0.5947, 0.25, 0.8518], ["Te", "2e", 0.7399, 0.25, 0.4745]], "relaxed_in": "r²SCAN+rVV10", "starting_structure": "a calculated one from the Alexandria database"}, "ground_state": {"method": "r²SCAN+rVV10", "program": "our DFT code", "energy_above_hull_meV_per_atom": 28, "magnetic_order": "none"}, "notes_on_the_results": {"notes": ["Part of Y 4d lies far down, among the s bands, which pull its lower mark down to −9.4 eV, and can pull its centre too, which comes out at −3.19 eV, so neither is given as a value."]}, "run_times": {"this_property": ["Our DFT code, r²SCAN+rVV10 single point with density of states (12 atoms, 84 k-points, 588-point k-mesh for the density of states): 35 s on 16 vCPUs (AMD EPYC)."]}}